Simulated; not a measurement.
{"formula": "InAl2CrSe6", "space_group": "C2/c", "property": "relaxed structure and formation energy", "method": {"name": "r²SCAN", "program": "dft", "known_error": "On compounds other than oxides and halides in our tests, it missed measured formation enthalpies by 0.06 eV per atom and volumes by 1.6% on average. Its competing phases and elements may have used any of our builds. Put on one zero, their energies agreed within 0.13 meV per atom in nine of ten, but about one magnetic run in fifty ended in another state."}, "notes": ["A learned potential took the relaxation's first steps, and DFT finished it. No distortion of lower symmetry was looked for, except any that an order of spins or orbitals brings, so the crystal may be unstable against one.", "The hull is built from a list of measured and predicted phases of these elements, in the same method. Most of those were relaxed by a learned potential and then loosely by DFT, which in a few left the potential's cell as it was.", "In our tests the cohesive energies of 22 transition metals missed by 0.4 eV per atom on average, and a compound carries its elements' errors in proportion.", "A label such as Se1 counts that element's sites, in the structure's order.", "Our list of phases has no other structure of this formula, so none was compared.", "Its gap is called direct or indirect in the zone of the magnetic cell, which is twice as large as the crystal's primitive cell and folds its bands.", "r²SCAN can choose the wrong magnetic order, or give one to a crystal that really has none."], "caution": "Some of these results are doubtful; see the notes after them.", "structure": {"cell": {"a": 12.554, "b": 11.523, "c": 6.676, "beta": 101.78}, "sites": [["In", "4e", 0, 0.2321, 0.25], ["Al", "8f", 0.1906, 0.0931, 0.7986], ["Cr", "4e", 0, 0.5888, 0.25], ["Se", "8f", 0.1097, 0.4198, 0.1179], ["Se", "8f", 0.128, 0.2678, 0.6216], ["Se", "8f", 0.1322, 0.0771, 0.1114]], "relaxed_in": "r²SCAN", "before_relaxation": {"source": "a calculated one from the Alexandria database", "space_group": "C2/c", "cell": {"a": 12.643, "b": 11.612, "c": 6.727, "beta": 102.03}, "sites": [["In", "4e", 0, 0.2321, 0.25], ["Al", "8f", 0.1913, 0.0936, 0.7973], ["Cr", "4e", 0, 0.5888, 0.25], ["Se", "8f", 0.1081, 0.4211, 0.1168], ["Se", "8f", 0.1293, 0.2702, 0.6226], ["Se", "8f", 0.1327, 0.0769, 0.1097]]}}, "values": {"formation_energy_eV_per_atom": -0.831, "energy_above_hull_meV_per_atom": 78, "cohesive_energy_eV_per_atom": 3.65, "band_gap_eV": 1.03, "gap_is_direct": false, "least_direct_gap_eV": 1.07, "density_g_per_cm3": 4.88, "volume_Å3_per_atom": 23.63, "magnetic_order": "antiferromagnetic", "kind_of_order_is_decided_in_this_method": true, "net_moment_μB_per_formula_unit": 0.0, "dimensions_of_bonding": 3, "is_polar": false, "nearest_neighbours_Å": {"Al–Se": 2.36, "Cr–Se": 2.56, "In–Se": 2.7}, "neighbours": {"In": "6 Se (2 at 2.70, 2 at 2.73 and 2 at 2.80 Å) [InSe₆ octahedron, angles 79 to 98°]", "Al": "4 Se (2 at 2.36, 1 at 2.38 and 1 at 2.46 Å) [AlSe₄ tetrahedron, angles 105 to 114°]", "Cr": "6 Se (2 at 2.56, 2 at 2.57 and 2 at 2.64 Å) [CrSe₆ octahedron, angles 82 to 100°]", "Se1": "1 Al at 2.46 Å, 2 Cr at 2.56 and 2.64 Å and 1 In at 2.80 Å", "Se2": "1 Al at 2.38 Å, 1 Cr at 2.57 Å and 1 In at 2.70 Å", "Se3": "2 Al at 2.36 Å (114° apart) and 1 In at 2.73 Å"}, "shortest_distances_of_other_pairs_Å": {"Cr–Cr": 3.91, "In–Cr": 3.92, "Al–Al": 3.97}, "lowest_mixture_of_other_formulas": [{"formula": "AlCrSe3", "space_group": "Pnma", "share_of_atoms": 0.5, "formation_energy_eV_per_atom": -0.952, "structure_is_by_analogy": true}, {"formula": "InAlSe3", "space_group": "P6_1", "share_of_atoms": 0.5, "formation_energy_eV_per_atom": -0.865, "structure_is_from": "the Materials Project"}], "energy_above_that_mixture_meV_per_atom": 78}, "notes_on_the_results": {"notes": ["Through its 6 Se, In shares edges with 3 Cr, and corners with 8 Al. Through its 4 Se, Al shares corners with 4 In, 2 Al (Al–Se–Al 114°) and 3 Cr. Through its 6 Se, Cr shares edges with 3 In and 2 Cr, and corners with 6 Al.", "The formation energy is relative to tetragonal In, fcc Al, antiferromagnetic bcc Cr and trigonal Se.", "Without a U, the gap in r²SCAN of a compound with moments on an open d shell can be several times too narrow."]}, "run_times": {"relaxation_and_ground_state": ["The learned potential PET-OMat, first guess at the structure, which DFT may not use (20 atoms): 11 s on 4 vCPUs (AMD EPYC).", "r²SCAN single point, 2 runs (20 atoms): 19 s (48 k-points, light settings) and 42 s (24 k-points, spin-polarised) on 4 vCPUs.", "r²SCAN single point, 15 runs (spin-polarised): from 13 s (20 atoms, 48 k-points, light settings) to 37 s (40 atoms, 32 k-points, light settings) on 16 vCPUs, summing to 5.7 min.", "r²SCAN relaxation (20 atoms, 48 k-points, spin-polarised, 5 steps): 28 s on 16 vCPUs (AMD EPYC).", "r²SCAN single point with band energies, 4 runs (40 atoms, 48 k-points, spin-polarised): from 44 s (bands at 11 k-points) to 1.7 min (bands at 55 k-points) on 16 vCPUs (AMD EPYC), summing to 4.8 min.", "Together these used 3.0 vCPU-hours."]}}